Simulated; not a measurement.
{"formula": "CaMg2As2", "space_group": "P-3m1", "property": "point defect", "of": {"defect": "Li on Mg's site"}, "method": {"name": "HSE06 supercell at one k-point, with the atoms held where r²SCAN left them after a search in PBEsol, and corrected for its size", "program": "VASP 6.6.1, with our DFT code for the band gap and the permittivities, and pydefect 0.10.1 for the correction"}, "notes": ["Charges from +1 to −1 were calculated, in a supercell of 50 atoms whose images lie 10.4 Å apart. There, at one mean-value k-point, away from Γ, VASP relaxed eight defect structures with PBEsol, and then, with r²SCAN, the best at each charge that the defect held. A relaxation stops, often at its first step in the second functional, once it is predicted to gain under 4 meV more in the first or 8 meV in the second, and that gain is counted. One that runs out of steps may have up to 50 meV left. The size correction (after Kumagai and Oba) uses a static permittivity of 13.2 to 15.6 by axis.", "Only the nearest neighbours are listed, so longer bonds may be left out.", "A shallow level's depth isn't the hybrid's own, since the model takes its mass and permittivity from the study in r²SCAN.", "The remaining notes are on the crystal's structure and ground state.", "The gap in r²SCAN is typically 20 to 30% too narrow, by our tests."], "caution": "Some of these results are doubtful; see the notes after them.", "structure": {"cell": {"a": 4.347, "c": 7.117}, "sites": [["Ca", "1a", 0, 0, 0], ["Mg", "2d", "1/3", "2/3", 0.3662], ["As", "2d", "1/3", "2/3", 0.7492]], "relaxed_in": "r²SCAN", "starting_structure": "a measured one from the Crystallography Open Database"}, "values": {"host_band_gap_eV": 1.91, "stable_charges": [0, -1], "transition_levels": [{"charges": "0/-1", "above_valence_band_eV": 0.03, "below_conduction_band_eV": 1.88, "kind": "shallow acceptor"}]}, "ground_state": {"method": "r²SCAN", "program": "our DFT code", "energy_above_hull_meV_per_atom": 0, "magnetic_order": "none"}, "notes_on_the_results": {"notes": ["VASP then ran HSE06 on two of the defect's structures and on the perfect cell, with the atoms held. Those are the states that were stable in r²SCAN or might become so, and the hybrid hasn't tested any other charge. The valence-band top is the perfect cell's highest level, moved by r²SCAN's step from its k-point to the true top, and the gap of 1.9 eV is HSE06's by our DFT code.", "As the Fermi level rises through the gap, the defect's charge goes from 0 to −1. (0/−1) is shallow: no deeper state of its hole was found, and a hydrogen-like model with a calculated band mass of 0.38 free-electron masses binds it by roughly 0.026 eV. No positive state was found to be stable in the gap.", "Counting from the valence-band top, the study from r²SCAN's energies, in the same gap, has (0/−1) shallow, about 0.026 eV from the valence-band top by a hydrogen-like model.", "At a charge of −1, it has 4 As at 2.64 to 2.80 Å and 3 Mg at 3.07 Å, where Mg had 4 As at 2.64 to 2.73 Å and 3 Mg at 3.15 Å.", "In HSE06 some of the charge is in a band at a charge of 0, so that state is left out.", "These further numbers aren't settled. A state at a charge of 0 isn't counted, since some of the charge is in a band. If it is counted, then by HSE06's own states, at 0 and −1, (0/−1) lies 0.09 eV above the valence-band top. The energy of so spread a hole depends on the cell. At its one k-point, the perfect crystal's highest filled level lies 0.21 eV below the valence-band top, and the hole gains up to 0.11 eV by exchange with itself."], "on_the_method": {"known_error": "Only two deep acceptors' levels were checked, which were 0.06 and 0.13 eV deeper than measured."}}, "run_times": {"this_property": ["Our DFT code, r²SCAN single point (5 atoms, 108 k-points): 4 s on 4 vCPUs (AMD EPYC).", "Our DFT code, HSE06 single point with band energies (5 atoms, 108 k-points, bands at 2 k-points): 23 s on 16 vCPUs (AMD EPYC).", "Our DFT code, r²SCAN single point with band energies (5 atoms, 196 k-points, bands at 4 k-points): 5 s on 4 vCPUs (AMD EPYC).", "Our DFT code, r²SCAN DFPT Γ-point phonons, permittivity and Born charges with their ground state (5 atoms, 144 k-points, 405-point k-mesh for the density and further k-points of its own for the field's response): 19 s on 16 vCPUs (AMD EPYC).", "pydefect, finite-size charge corrections, 8 runs: 2 s each on 4 vCPUs (AMD EPYC), summing to 16 s.", "Its runs, timed or not, include those on the perfect crystal, and the semilocal search for the defect's structures."]}}